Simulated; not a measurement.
{"series": "The resistance of grain boundaries in IrO2 (rutile): twins by 180° about the boundary's normal", "what_changes": "the plane. A member keeps its usual name, which may be another description of the same boundary.", "about": "These values are gathered from the members' own records, and the series may have further members that aren't given here. A pair of members is compared in the methods that have both. The methods disagree on it if two put it in opposite orders, each by more than any stated margin, and it's otherwise too close to tell if one is within that margin. Signs are counted likewise. A percentage is null where the mean size is within the margin. Agreement between methods doesn't show that they're right.", "quantities": [{"quantity": "the specific resistance at 300 K, in fΩ m²", "methods_and_checks": ["The resistance leaves out the perfect crystals' ballistic one. We found no usable measurement of the resistance of a boundary or fault in such a compound. On elemental metals' clean boundaries this method missed its lab check, as in earlier studies, since real polycrystals resisted up to several times as much."], "members": [{"member": "(101)[010] symmetric tilt boundary"}, {"member": "(102)[010] symmetric tilt boundary"}, {"member": "(111)[1-10] symmetric tilt boundary"}, {"member": "(201)[010] symmetric tilt boundary"}, {"member": "(211) twin boundary"}, {"member": "Σ5 (210)[001] symmetric tilt boundary"}]}]}